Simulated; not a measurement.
{"formula": "ScNi2Si3", "space_group": "I4/mmm", "property": "Bader charges", "method": {"name": "r²SCAN, with Bader's analysis of the density", "program": "our DFT code", "known_error": "In our tests on over 100 crystals, our DFT code's and VASP's mean charges of an element differed by 0.01 e in the median, and by about 0.3 e at most, in perchlorates, where our DFT code's match a calculation with all the electrons."}, "notes": ["Sites are numbered by element in the order of the structure's list, and are given only where an element's atoms differ by 0.05 e or more.", "A Bader charge is not an oxidation state: in a salt it's usually smaller, and in an alloy it also counts how the atoms share the space.", "Our own script averages the atoms' charges, and gives any maximum of the density on a bond between two like atoms of a non-metal or metalloid to those atoms.", "Electrons between the atoms, as in an electride, count as an atom's unless the density has a maximum there."], "caution": "The crystal's structure or ground state is in some doubt; see the notes after the results.", "structure": {"cell": {"a": 3.774, "c": 23.645}, "sites": [["Sc", "4e", 0, 0, 0.1499], ["Ni", "4d", 0, 0.5, 0.25], ["Ni", "4e", 0, 0, 0.4005], ["Si", "4e", 0, 0, 0.3061], ["Si", "8g", 0, 0.5, 0.05]], "relaxed_in": "r²SCAN", "starting_structure": "a calculated one from the Materials Project"}, "values": {"mean_charges_e": {"Sc": 1.63, "Ni": -0.93, "Si": 0.08}, "charges_of_unlike_sites_e": {"Ni1": -0.56, "Ni2": -1.29, "Si1": -0.16, "Si2": 0.19}, "mean_basin_volumes_Å3": {"Sc": 10.7, "Ni": 14.6, "Si": 14.8}}, "ground_state": {"method": "r²SCAN", "program": "our DFT code", "energy_above_hull_meV_per_atom": 12, "magnetic_order": "ferromagnetic", "kind_of_order_is_decided_in_this_method": false}, "notes_on_the_results": {"notes": ["The remaining notes are on the crystal's structure and ground state.", "The magnetic order is undecided, since the lowest states are too close to rank with confidence. DFT often gives a metal weak moments that the real one lacks, so this one's may not be real."]}, "run_times": {"this_property": ["Our DFT code, r²SCAN single point with Bader charges (12 atoms, 784 k-points, spin-polarised): 38 s on 16 vCPUs (AMD EPYC)."]}}